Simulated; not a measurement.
{"step": "Mo(CH2CHCH2)Cp(CO)2* + O* → Mo(CH2CHCH2)(CO)2* + cyclo[CH(O)CHCHCHCH]*", "covered_by": "O*, 18 in the cell, or 10.8 a nm²", "abbreviations": {"Cp": "cyclopentadienyl, C5H5"}, "face": "Mo(321)", "about": "Part of a network of reactions for the thermal atomic layer deposition of Mo on itself. The slab was cut from the crystal at rev-vdW-DF2's lattice (a = 3.149 Å), and is 8.2 Å thick, with its lowest 45% of atoms held. It has narrow (110) terraces, between close-packed steps. In rev-vdW-DF2's tests of this slab with Cl, CO and an adatom, a finer k-mesh than the energies' moved an energy of adsorption by up to 0.02 eV (0.9%), a wider cell (where the site was the same) by 0.010 eV (0.5%), and more held layers by 0.007 eV (0.4%), where the percentages are of those energies' mean size.", "method": "Plane-wave PAW DFT in our DFT code. rev-vdW-DF2 made the structures and vibrations, from starts that learned potentials proposed, and r²SCAN+rVV10, optB88-vdW and RPBE are single points on those structures. optB88-vdW is close kin to rev-vdW-DF2, so their agreement shows little. RPBE has no dispersion, so it binds large fragments too weakly, to the slab and to each other. A star marks what is adsorbed. Energies are electronic, with no zero-point energy unless they say so. PET-MAD ran with D3 dispersion. The slab is Mo99, with its lowest 45 atoms held, in a cell of 1.67 nm² by 27.5 Å, with a dipole correction. Its k-mesh is 2×2 shifted for structures and 2×2 shifted for energies, which are extrapolated from a Gaussian smearing of 0.2 eV. Each energy had a search for lower electronic states. rev-vdW-DF2's also tested for a magnet, and the other methods have spin only where it found one. In a bond or a structure the slab's atoms are marked (s) and the layer's (l), and z is from the slab's highest atom under the layer alone. Atoms count as bonded within 1.22 times the sum of their covalent radii plus 0.1 Å, and hollows of different stacking aren't told apart. Wavenumbers are with the slab held still, so by the reduced mass the stretch of a bond to one of its atoms is too low, by up to about half where that atom is much the lighter. The layer is held still too, so the stretch of a heavy atom's bond to one of its light atoms can be several times too low. The layer's copies are spectators, and whatever the equation names is added to them. Every structure has that same count, which stay whole on the slab but are arranged anew, and its energy is taken against the layer alone, as its own search arranged it, which needn't be the lowest way. What is added can squeeze the spectators into the rest of a small cell, which can cost more than on a wide face at this coverage. Only a metal atom that is added, bare or in a complex, may bond to spectators, and not if one of its ligands is their like. Any other bond to one counts as another species, and so as another step. Whether such a layer would form, or last at a process's temperature, isn't tested here. Each reactant and product is at its lowest found, in a cell of its own with the whole layer. But Mo(CH2CHCH2)Cp(CO)2* was sought by landing the free molecule, so a lower form may lie behind a barrier. A path may pass through such a form, and the values still count from the given one.", "the_layer_alone_in_rev-vdW-DF2": {"copies_by_their_bonds": {"O to 3 Mo": 18}}, "search": "The learned potential PET-MAD began 64 scans, and refined the lowest. Another search began from a low pose of Mo(CH2CHCH2)Cp(CO)2* that DFT had relaxed. DFT tried only the lowest few paths, and a lower one may exist. Moves between sites, of the spectators too, are taken to be faster than the step.", "known_errors": ["Against 15 barriers of small molecules on Ru, Rh, Ir and NiAl, derived from measurements (three are those of functionals that match molecular beams, one of them RPBE), the mean absolute error was 0.41 eV (46% of the mean size) in rev-vdW-DF2, 0.50 (55%) in r²SCAN+rVV10, 0.35 (39%) in optB88-vdW and 0.16 (18%) in RPBE. On average rev-vdW-DF2 put the 7 from the gas 0.56 eV (77%) too low, the 5 splittings on the surface 0.29 eV (31%) too low and the 3 recombinations 0.28 eV (22%) too high. In rev-vdW-DF2, 29 differences between them of over 0.2 eV (0.87 on average) were 58% off, and 86% had the right sign. So rev-vdW-DF2 missed our pass mark (0.2 eV and 25%, with differences under 50% off and 85% right in sign). RPBE met it. Trends between faces are barely tested. No measured case had a halogen, a precursor or a large ligand, or was on Mo or a silicide.", "In all 26 whole reactions that were checked against tabulated enthalpies (of metal halides, carbonyls and RuO₄), all four methods put the way from the gaseous precursor to the film too far uphill, by a mean 1.6 to 1.9 eV a molecule (47% to 57% of the mean size). Their spread doesn't show this error, and how it's shared among the steps is unknown.", "That check is of clean faces. Among spectators only two values were checked, water's binding among O on Ru and CO's barrier to burning among O on Rh (with 0.44 of a layer, against the measured 0.5), and the mean absolute error was 0.18 eV (20% of the mean size) in rev-vdW-DF2, 0.33 (37%) in r²SCAN+rVV10, 0.18 (21%) in optB88-vdW and 0.27 (30%) in RPBE. These are too few for a pass.", "A lower arrangement may exist. A fragment that is no step's reactant has seldom had such a start.", "Of 161 random states and tops on covered faces, a search twice as long from another seed found one lower by over 0.1 eV for 29 (18%), by 1.12 eV at most, and only a higher one for 25. It found one for 1 of the 2 that had none.", "In 14 random cases with no spin in the narrower cells, VASP's r²SCAN+rVV10 gave the saddles' heights over their two ends within 0.008 eV of this program's on average (1.0% of their mean size), and 0.04 eV at worst."], "outcome": "On the lowest proposed path DFT couldn't converge this step's saddle, so the barrier is only an estimate, which may be too high or too low. The top is no stationary point: DFT relaxed it with its reacting coordinates held where PET-MAD's path was highest, and with springs on any other bond within the adsorbate that was about to part. Its distances from the slab were held too, as a first relaxation slid away from that point or was otherwise unsound. ", "in_rev-vdW-DF2": {"apart": {"Mo(CH2CHCH2)Cp(CO)2*": "O to 1 Mo", "O*": "O to 3 Mo"}, "at_the_top": {"bonds_to_the_slab_Å": {"Mo1–Mo(s)": [2.73, 2.82, 2.92, 3.25], "C16–Mo(s)": [2.21], "H17–Mo(s)": [1.91, 1.99], "C20–Mo(s)": [2.17, 2.23, 2.31], "O21–Mo(s)": [2.14, 2.16, 2.2], "C22–Mo(s)": [2.18, 2.2, 2.22], "O23–Mo(s)": [2.11, 2.2], "O24–Mo(s)": [1.98, 2.0, 2.01]}, "own_bonds_Å": {"Mo1–C2": 2.3, "Mo1–C5": 2.31, "C2–C5": 1.41, "Mo1–C7": 2.34, "C5–C7": 1.41, "C10–C12": 1.43, "C12–C14": 1.38, "C14–C16": 1.47, "C16–H17": 1.18, "C10–C18": 1.38, "C16–C18": 1.45, "Mo1–C20": 2.03, "C20–O21": 1.44, "Mo1–C22": 1.98, "C22–O23": 1.35}, "bader_charge_e": -2.99, "bader_charges_e": {"Mo1": 1.32, "C2": -0.17, "C5": -0.09, "C7": -0.22, "C10": -0.02, "C12": -0.02, "C14": -0.13, "C16": -0.28, "C18": -0.03, "C20": -0.44, "O21": -1.06, "C22": -0.28, "O23": -1.03, "O24": -1.01}, "work_function_eV": {"the_layer_alone": 5.27, "with_it": 5.32}, "wavenumbers_cm-1": "55i 51 71 94 106 120 150 163 175 187 199 255 281 320 329 355 362 392 396 412 422 446 465 471 483 498 504 543 554 566 606 626 659 683 724 775 780 783 806 845 853 895 902 928 936 992 1015 1025 1032 1063 1104 1114 1122 1201 1219 1258 1310 1374 1381 1453 1462 1492 2087 3004 3010 3015 3054 3112 3113 3123 3135 3136", "to_the_nearest_spectators_Å": ["Mo1–O(l) 2.17", "H15–O(l) 2.27", "O23–O(l) 2.54"]}}, "notes": ["Mo(CH2CHCH2)Cp(CO)2* is bound differently on the clean face (Mo to 6 Mo; C to 3 Mo (×3); H to 1 Mo (×3); C to 1 Mo (×6); C to 2 Mo; O to 1 Mo (×2)), so the two faces' values are of unlike states.", "Some of the clean face's values are from a cell of another width.", "The clean face's top is no saddle."], "doubts": ["Some of these results are doubtful; see the notes after them."], "notes_on_the_results": {"doubts": ["In rev-vdW-DF2 1 of 5 starts of Mo(CH2CHCH2)Cp(CO)2* didn't stay as they were. The lowest of those became Mo(CH2CHCH2)(CO)2* + (Cp)*, 2.06 eV above the given state, which may be short-lived.", "On PET-MAD 8 of 56 starts of Mo(CH2CHCH2)Cp(CO)2* broke up, so it may split where it reaches the slab, as most of those starts put it in a ready hole in the layer. Its state is only the lowest that stayed whole.", "Mo(CH2CHCH2)Cp(CO)2* on the clean face has a ring that lies on the slab, and holds its Mo by only one carbon, so it's well on the way to splitting.", "In rev-vdW-DF2 1 of 5 starts of Mo(CH2CHCH2)Cp(CO)2* on the clean face didn't stay as they were. The lowest of those became MoCp(CO)2* + CH2CHCH2*, 0.60 eV above the given state, which may be short-lived."]}, "run_times": ["a search for a fragment's layers with the learned potential PET-MAD (139 atoms): 3,742 s on 16 vCPUs (AMD EPYC).", "anneals by molecular dynamics, and relaxations with a learned potential, and not DFT (117 atoms): 138 s on one shared H100.", "relaxations with a learned potential, and not DFT (117 atoms): 1 s on one shared H100.", "rev-vdW-DF2 relaxation of a slab in our DFT code, 4 runs (117 atoms): 170 to 453 s each on 16 vCPUs (AMD EPYC, Intel Xeon).", "rev-vdW-DF2 single point on a slab in our DFT code, with a search for lower electronic states, 4 runs (117 to 141 atoms): 123 to 1,268 s each on 16 vCPUs (AMD EPYC, Intel Xeon).", "a search for a fragment's poses with the learned potential PET-MAD (122 atoms): 4,320 s on 16 vCPUs (Intel Xeon).", "a search for a step's saddles with the learned potential PET-MAD, 3 runs (123 to 141 atoms): 5,151 to 9,134 s each on 16 vCPUs (AMD EPYC, Intel Xeon).", "a search for a fragment's poses among spectators with the learned potential PET-MAD (140 atoms): 3,050 s on 16 vCPUs (Intel Xeon).", "rev-vdW-DF2 search for a saddle and its ends in our DFT code, with the learned potential PET-MAD choosing the steps, 2 runs (141 atoms): 4,747 to 18,246 s each on 16 vCPUs (AMD EPYC, Intel Xeon).", "r²SCAN+rVV10 single point on a slab in our DFT code, with a search for lower electronic states, 2 runs (117 to 141 atoms): 620 to 783 s each on 16 vCPUs (Intel Xeon).", "optB88-vdW single point on a slab in our DFT code, with a search for lower electronic states, 2 runs (117 to 141 atoms): 109 to 247 s each on 16 vCPUs (Intel Xeon).", "RPBE single point on a slab in our DFT code, with a search for lower electronic states, 2 runs (117 to 141 atoms): 69 to 80 s each on 16 vCPUs (AMD EPYC).", "rev-vdW-DF2 relaxation of a held top in our DFT code, with the learned potential PET-MAD choosing the steps, 2 runs (141 atoms): 313 to 419 s each on 16 vCPUs (Intel Xeon).", "rev-vdW-DF2 force constants of an adsorbate by finite differences in our DFT code, 4 runs (141 atoms): 1,433 to 2,931 s each on 16 vCPUs (AMD EPYC, Intel Xeon)."]}